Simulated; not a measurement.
{"formula": "Mo2MnSnN", "space_group": "P4/mmm", "property": "plasma frequency and Fermi velocity", "method": {"name": "r²SCAN", "program": "The DFT code and BoltzTraP2 26.3.1", "known_error": "In our tests on 28 metals, its plasma frequencies missed the measured ones by 13% in the median and were mostly too high, most of all in the magnets Fe and FeSn, at 1.7 and 2.6 times the measured."}, "notes": ["BoltzTraP2 interpolated the bands from 666 irreducible k-points. The sums over the Fermi surface are at 300 K, without spin–orbit coupling. The plasma frequency is Drude's, unscreened. All electrons are taken to have one mean free path λ, which isn't calculated. Correlations that make electrons heavier are left out.", "These are the figures of the magnetic order that is given, and can change much with that order.", "The remaining notes are on the crystal's structure and ground state.", "r²SCAN can give a metal moments that are too large, or that the real one lacks, and can choose the wrong order."], "values": {"plasma_frequency_eV": 4.28, "rms_fermi_velocity_1e5_m_per_s": 4.39, "resistivity_times_mean_free_path_1e-16_ohm_m2": 12.6, "lowest_plasma_frequency_eV": 4.23, "highest_plasma_frequency_eV": 4.38, "resistivity_times_mean_free_path_along_best_axis_1e-16_ohm_m2": 12.1, "resistivity_times_mean_free_path_along_worst_axis_1e-16_ohm_m2": 12.8, "spin_polarisation_of_current_percent": 17}, "structure": {"cell": {"a": 4.208, "c": 3.961}, "sites": [["Mo", "2e", 0, 0.5, 0.5], ["Mn", "1a", 0, 0, 0], ["Sn", "1c", 0.5, 0.5, 0], ["N", "1b", 0, 0, 0.5]], "relaxed_in": "r²SCAN", "starting_structure": "a calculated one from the Alexandria database"}, "ground_state": {"method": "r²SCAN", "program": "dft", "energy_above_hull_meV_per_atom": 128, "magnetic_order": "ferromagnetic"}, "notes_on_the_results": {"notes": ["The plasma frequency is 4.23 eV in the ab plane and 4.38 along c, with a root mean square of 4.28.", "The resistivity times λ is 12.8 × 10⁻¹⁶ Ω m² in the ab plane and 12.1 along c, with a harmonic mean of 12.6.", "The mean plasma frequency is 3.27 eV for the majority spin and 2.76 eV for the minority spin, which add in squares. In these sums the two spins have 0.29 and 0.22 states per eV and atom, with root-mean-square velocities of 4.47 and 4.27 × 10⁵ m/s. With one relaxation time, the current's spin polarisation is 17%, in favour of the majority spin."]}, "run_times": {"this_property": ["r²SCAN single point with band energies (5 atoms, 1,458 k-points, bands at 112 k-points, spin-polarised): 39 s on 4 vCPUs (Intel Xeon).", "r²SCAN single point with band energies, 4 runs (5 atoms, 1,458 k-points, spin-polarised): from 7 s (bands at 270 k-points) to 20 s (bands at 666 k-points) on 16 vCPUs, summing to 46 s.", "BoltzTraP2, band interpolation and Boltzmann transport, 3 runs (5 atoms, 9 bands): from 8 s (270 irreducible k-points) to 11 s (666 irreducible k-points) on 4 vCPUs (AMD EPYC), summing to 28 s.", "Together these used 17 vCPU-minutes."]}}